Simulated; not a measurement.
{"formula": "Sn2SbSe3", "space_group": "Immm", "property": "plasma frequency and Fermi velocity", "method": {"name": "r²SCAN+rVV10", "program": "The DFT code and BoltzTraP2 26.3.1", "known_error": "In our tests on 28 metals, its plasma frequencies missed the measured ones by 13% in the median and were mostly too high, most of all in the magnets Fe and FeSn, at 1.7 and 2.6 times the measured."}, "notes": ["BoltzTraP2 interpolated the bands from 560 irreducible k-points. The sums over the Fermi surface are at 300 K, without spin–orbit coupling. The plasma frequency is Drude's, unscreened. All electrons are taken to have one mean free path λ, which isn't calculated. Correlations that make electrons heavier are left out."], "values": {"plasma_frequency_eV": 4.36, "rms_fermi_velocity_1e5_m_per_s": 7.77, "resistivity_times_mean_free_path_1e-16_ohm_m2": 22.0, "lowest_plasma_frequency_eV": 3.0, "highest_plasma_frequency_eV": 5.21, "resistivity_times_mean_free_path_along_best_axis_1e-16_ohm_m2": 17.8, "resistivity_times_mean_free_path_along_worst_axis_1e-16_ohm_m2": 40.3}, "structure": {"cell": {"a": 4.332, "b": 6.058, "c": 12.15}, "sites": [["Sn", "4i", 0, 0, 0.3342], ["Sb", "2a", 0, 0, 0], ["Se", "2d", 0.5, 0, 0.5], ["Se", "4j", 0.5, 0, 0.1617]], "relaxed_in": "r²SCAN+rVV10", "starting_structure": "a calculated one from the Alexandria database"}, "ground_state": {"method": "r²SCAN+rVV10", "program": "dft", "energy_above_hull_meV_per_atom": 133, "magnetic_order": "none"}, "notes_on_the_results": {"notes": ["The plasma frequency is 5.21 eV along b, 4.57 along a and 3.00 along c, with a root mean square of 4.36. On their own k-mesh, these sums have 0.32 states per eV and atom at the Fermi level.", "The resistivity times λ is 17.8 × 10⁻¹⁶ Ω m² along b, 18.1 along a and 40.3 along c, with a harmonic mean of 22.0."]}, "run_times": {"this_property": ["r²SCAN+rVV10 single point with band energies (6 atoms, 320 k-points, bands at 93 k-points): 22 s on 4 vCPUs (Intel Xeon).", "r²SCAN+rVV10 single point with band energies, 4 runs (6 atoms, 320 k-points): from 10 s (bands at 560 k-points) to 24 s (bands at 320 k-points) on 16 vCPUs (Intel Xeon), summing to 63 s.", "BoltzTraP2, band interpolation and Boltzmann transport, 3 runs (6 atoms, 3 bands): from 10 s (210 irreducible k-points) to 16 s (560 irreducible k-points) on 4 vCPUs (AMD EPYC), summing to 40 s.", "Together these used 21 vCPU-minutes."]}}